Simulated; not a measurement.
{"formula": "Ba2MgBiSb", "space_group": "Cmc2_1", "property": "Seebeck coefficient against doping and temperature", "of": {"carriers": "electrons"}, "method": {"name": "Boltzmann equation at a constant relaxation time, on r²SCAN's bands with spin–orbit coupling and without rVV10", "program": "The DFT code and BoltzTraP2 26.3.1", "known_error": "In our tests on 18 doped crystals with gaps under 1 eV in r²SCAN, it missed 76 measured coefficients by 24 μV/K in the median, and nine in ten by under 100. Our checks add no k-points between the lines that a note describes, so a value can occasionally be off by several times what they show, above all where many bands cross near an edge, as in a supercell."}, "notes": ["Each mass is that of one parabolic band with as many electrons and the same conductivity or Seebeck coefficient. Those are of the electrons alone, and count the undoped crystal's own among them.", "The values without an axis are for grains of all orientations side by side.", "While one sign of carrier conducts, the coefficient depends on how the relaxation time changes with energy, and not on its length. The second set of values has scattering in proportion to the density of states, which in doped crystals missed measurements by more, nearly always falling short, and sometimes had the wrong sign.", "Doping only moves the Fermi level in the static crystal's bands, which is crude at 10²¹ per cm³. Phonon drag and polarons are left out, and whether the crystal can be so doped or so heated isn't calculated.", "The remaining notes are on the crystal's structure and ground state.", "The ground state's two gaps alone don't show whether spin–orbit coupling has inverted the bands.", "Without spin–orbit coupling, the gap in r²SCAN+rVV10 of a compound of Pb, Bi or Po can be far wider than the real one, as it is in PbTe and Bi₂Te₃.", "With spin–orbit coupling a gap in r²SCAN+rVV10 is usually too narrow, unless the bands are inverted, so it needn't be nearer the real one than the gap without."], "caution": "Some of these results are doubtful; see the notes after them.", "structure": {"cell": {"a": 4.957, "b": 18.597, "c": 8.423}, "sites": [["Ba", "4a", 0, 0.033, 0], ["Ba", "4a", 0, 0.2022, 0.3171], ["Mg", "4a", 0, 0.4085, 0.145], ["Bi", "4a", 0, 0.1693, 0.7258], ["Sb", "4a", 0, 0.44, 0.7946]], "relaxed_in": "r²SCAN+rVV10", "starting_structure": "a calculated one from the Open Quantum Materials Database"}, "values": {"net_doping_per_cm3": [1e+18, 1e+19, 1e+20, 1e+21], "seebeck_coefficient_microvolt_per_K": {"300 K": [-396, -206, -71, -30], "600 K": [-493, -299, -132, -54], "900 K": [-358, -359, -183, -75]}, "seebeck_coefficient_with_scattering_by_density_of_states_microvolt_per_K": {"300 K": [-346, -159, -27, 1], "600 K": [-430, -236, -69, 8], "900 K": [-359, -285, -107, 5]}, "seebeck_coefficient_by_axis_microvolt_per_K": {"a": {"300 K": [-397, -207, -72, -27], "600 K": [-495, -301, -134, -48], "900 K": [-411, -362, -185, -66]}, "b": {"300 K": [-390, -199, -50, -31], "600 K": [-468, -274, -97, -71], "900 K": [-119, -318, -147, -97]}, "c": {"300 K": [-397, -208, -83, -41], "600 K": [-502, -309, -143, -68], "900 K": [-355, -371, -195, -95]}}, "conductivity_over_relaxation_time_1e18_per_ohm_m_s": {"300 K": [0.073, 0.72, 6.3, 36], "600 K": [0.066, 0.65, 5.8, 35], "900 K": [0.09, 0.58, 5.2, 33]}, "conductivity_over_relaxation_time_by_axis_1e18_per_ohm_m_s": {"a": {"300 K": [0.15, 1.4, 13, 77], "600 K": [0.13, 1.3, 12, 73], "900 K": [0.17, 1.2, 11, 67]}, "b": {"300 K": [0.031, 0.31, 2.3, 6.1], "600 K": [0.026, 0.25, 1.9, 6.6], "900 K": [0.038, 0.19, 1.5, 6.8]}, "c": {"300 K": [0.042, 0.41, 3.8, 25], "600 K": [0.039, 0.39, 3.7, 25], "900 K": [0.057, 0.36, 3.4, 24]}}, "undoped_seebeck_coefficient_microvolt_per_K": {"300 K": -116, "600 K": -105, "900 K": -97}, "undoped_seebeck_coefficient_with_scattering_by_density_of_states_microvolt_per_K": {"300 K": -197, "600 K": -241, "900 K": -204}, "undoped_seebeck_coefficient_by_axis_microvolt_per_K": {"a": {"300 K": -288, "600 K": -239, "900 K": -209}, "b": {"300 K": 473, "600 K": 270, "900 K": 220}, "c": {"300 K": -322, "600 K": -108, "900 K": -74}}, "undoped_conductivity_over_relaxation_time_1e18_per_ohm_m_s": {"300 K": 1.1e-06, "600 K": 0.0034, "900 K": 0.064}, "undoped_conductivity_over_relaxation_time_by_axis_1e18_per_ohm_m_s": {"a": {"300 K": 2e-06, "600 K": 0.006, "900 K": 0.11}, "b": {"300 K": 7.8e-07, "600 K": 0.0022, "900 K": 0.037}, "c": {"300 K": 5.6e-07, "600 K": 0.002, "900 K": 0.041}}, "undoped_carriers_of_each_sign_per_cm3": {"300 K": 8400000000000.0, "600 K": 3e+16, "900 K": 6.6e+17}, "fermi_level_above_the_conduction_band_bottom_eV": {"300 K": [-0.05, 0.02, 0.15, 0.46], "600 K": [-0.17, -0.04, 0.13, 0.45], "900 K": [-0.29, -0.12, 0.09, 0.43]}, "conductivity_mass_in_electron_masses": {"300 K": [0.39, 0.39, 0.45, 0.79], "600 K": [0.43, 0.43, 0.48, 0.81], "900 K": [0.49, 0.49, 0.54, 0.86]}, "seebeck_mass_in_electron_masses": {"300 K": [0.47, 0.47, 0.53, 1.0], "600 K": [0.5, 0.51, 0.55, 0.92], "900 K": [0.55, 0.56, 0.6, 0.87]}, "highest_power_factor_over_relaxation_time_1e10_W_per_m_K2_s": {"300 K": 3.5, "600 K": 10, "900 K": 20}, "doping_at_that_power_factor_per_cm3": {"300 K": 3e+19, "600 K": 9e+20, "900 K": 6e+20}, "seebeck_coefficient_at_that_power_factor_microvolt_per_K": {"300 K": -131, "600 K": -57, "900 K": -93}, "with_a_coefficient_of_at_least_100_microvolt_per_K": {"highest_power_factor_over_relaxation_time_1e10_W_per_m_K2_s": {"600 K": 10, "900 K": 20}, "doping_at_that_power_factor_per_cm3": {"600 K": 1e+20, "900 K": 5e+20}, "seebeck_coefficient_at_that_power_factor_microvolt_per_K": {"600 K": -130, "900 K": -100}}, "gap_of_these_bands_eV": 0.71}, "ground_state": {"method": "r²SCAN+rVV10", "program": "dft", "energy_above_hull_meV_per_atom": 5, "magnetic_order": "none"}, "notes_on_the_results": {"notes": ["The undoped crystal's own electrons and holes change the coefficient by 10 μV/K or more up to 10¹⁸ per cm³ at 900 K, and the second set's often at heavier doping and lower temperature too. Those values hang on the gap, and on giving electrons and holes the same relaxation time. r²SCAN usually makes a gap too narrow. HSE06 gives these bands a gap of 0.82 eV.", "The bands have a gap of 0.71 eV, against a gap of 1.02 eV without spin–orbit coupling.", "Within 0.3 eV of their bottom, the conduction bands have minima at the zone-boundary point k = (0, 1, 0) (one valley) and at Γ (one valley, 0.16 eV higher). Here k is in the reciprocal axes of the conventional cell. Valleys with a barrier of under 15 meV between them count as one. Where two bands cross, the interpolation can make the crossing look like a valley.", "The sums count the calculated bands' states within 1.2 eV of the band edges, with BoltzTraP2's limit on the Fermi function's argument (fd._FD_XMAX) set to 60. For the second set, our script finds the mean squared velocity at each energy in bins of 0.005 meV, on up to eight randomly shifted k-meshes.", "BoltzTraP2 interpolated the bands from 311 k-points that symmetry leaves distinct, and misses further points near the edges by about 1 meV. The crystal's lattice planes lie up to 9.3 Å apart, so each k-point near a band edge was put on a line of 16 across the zone, at right angles to those planes. As a check, the sums were repeated with lines of half as many, and with a Fourier series that is smoother from one line to the next, each time with other random shifts. That changes the given tables of Seebeck coefficients and conductivities by 3% or less, with a coefficient's size taken as at least 86 μV/K and at most 500.", "The undoped values hang on the gap, and the coefficient above all on the assumption that electrons and holes have the same relaxation time. At 300 and 600 K they hold only for a perfect crystal, since a real one's defects can outnumber so few carriers.", "The highest power factor is sought among the dopings of 10¹⁷ to 10²¹ per cm³ that give the coefficient the carriers' own sign, and leave the Fermi level within 0.5 eV of the gap. At 600 and 900 K its coefficient is under 100 μV/K in size, so the carriers' own conduction of heat would leave a poor thermoelectric."]}, "run_times": {"this_property": ["r²SCAN single point, 2 runs (10 atoms): 15 s (24 k-points) and 37 s (144 k-points) on 4 vCPUs (AMD EPYC).", "r²SCAN single point with band energies, 2 runs (10 atoms, 24 k-points): 18 s (bands at 9 k-points) and 37 s (bands at 47 k-points) on 4 vCPUs (AMD EPYC).", "r²SCAN+SOC single point with band energies, 3 runs (10 atoms, 24 k-points): from 33 s (bands at 34 k-points) to 45 s (bands at 57 k-points) on 16 vCPUs (AMD EPYC), summing to 1.9 min.", "r²SCAN+SOC single point with band energies (10 atoms, 24 k-points, bands at 183 k-points): 4.8 min on 16 vCPUs (Intel Xeon).", "BoltzTraP2, band interpolation and Boltzmann transport, 3 runs (10 atoms, 20 bands): from 10 s (209 irreducible k-points) to 11 s (311 irreducible k-points) on 4 vCPUs (AMD EPYC), summing to 32 s.", "BoltzTraP2, band interpolation and search for valleys (10 atoms, 20 bands, 134 irreducible k-points): 3 s on 4 vCPUs (AMD EPYC).", "Together these used 2.0 vCPU-hours."]}}